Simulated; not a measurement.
{"formula": "CoPd3", "space_group": "P4/mmm", "property": "orbital make-up of the electronic states", "method": {"name": "r²SCAN, with Löwdin's projections of the states", "program": "our DFT code", "known_error": "In our tests on 61 crystals, our DFT code and VASP agreed within 0.05 eV on a centre and 1 point on a share nine times in ten, but another choice of orbitals often changes a share by 10 to 60% of itself, and typically moves a centre by 0.1 eV, or by 0.3 for an early metal's d and 0.7 for a metal's p."}, "notes": ["Our DFT code projects the states on free atoms' orbitals, made orthogonal by Löwdin's method, and our own script averages over energy, so counts and shares are approximate.", "A shell's centre is the mean energy of the middle 80% of its filled states, over all its element's atoms, and its marks are the means around their 10% and 90% points. Its count includes its share of the bonds, so a formally empty shell has one too.", "Energies are from the Fermi level, and states are counted down to −12 eV. A shell may have gaps between its marks, so its centre is a mean and needn't be a level. Weight in a distant band can pull a mark far out, and the centre too.", "Densities of states are of both spins, and are converged to about 5%, except beside narrow peaks and in dips. Those at the Fermi level are averaged over about 0.1 eV, so beside a steep edge they take in its tail.", "The rest of the states lies in shells that aren't named, such as most elements' outer s, or in no orbital, as between the atoms. Most metals' empty p shells aren't projected on, so their neighbours' counts and shares take in part of that weight.", "The remaining notes are on the crystal's structure and ground state.", "r²SCAN puts the magnetic metals Cr, Fe and Co too low in energy beside many of their compounds, so one that has been made can seem unstable, most of all where that element is among its competing phases.", "r²SCAN can give a metal moments that are too large, or that the real one lacks, and can choose the wrong order."], "caution": "The crystal's structure or ground state is in some doubt; see the notes after the results.", "structure": {"cell": {"a": 2.708, "c": 7.674}, "sites": [["Co", "1a", 0, 0, 0], ["Pd", "1b", 0, 0, 0.5], ["Pd", "2h", 0.5, 0.5, 0.2317]], "relaxed_in": "r²SCAN", "starting_structure": "a calculated one from the Alexandria database"}, "values": {"filled_shells": {"Co 3d": {"electrons_per_atom": 7.6, "centre_eV": -2.84, "lower_mark_eV": -5.0, "upper_mark_eV": -0.6}, "Pd 4d": {"electrons_per_atom": 9.3, "centre_eV": -2.81, "lower_mark_eV": -4.9, "upper_mark_eV": -0.8}}, "states_at_the_fermi_level_per_eV_per_atom": 0.93, "mean_states_per_eV_per_atom_in_ranges_from_the_fermi_level": {"−1.5 to 0 eV": 1.52, "−0.3 to 0 eV": 0.92, "0 to 0.3 eV": 0.92, "0 to 1.5 eV": 0.69}, "shares_at_the_fermi_level_percent": {"Co 3d": 45, "Pd 4d": 43, "the rest": 13}, "states_at_the_fermi_level_per_eV_per_atom_of_its_element": {"Co 3d": 1.65, "Pd 4d": 0.53}}, "ground_state": {"method": "r²SCAN", "program": "our DFT code", "energy_above_hull_meV_per_atom": 4, "magnetic_order": "ferromagnetic", "kind_of_order_is_decided_in_this_method": false}, "notes_on_the_results": {"notes": ["Within 1.5 eV of the Fermi level the density of states, per eV and atom and averaged over about 0.1 eV, is highest (1.95) at −1.40 eV. Within 1.5 eV of the Fermi level it is lowest (0.30) at the upper end of that range.", "The remaining notes are on the crystal's structure and ground state.", "The magnetic order is undecided, since the lowest states are too close to rank with confidence."]}, "run_times": {"this_property": ["Our DFT code, r²SCAN single point with density of states (4 atoms, 845 k-points, 5,184-point k-mesh for the density of states, spin-polarised): 45 s on 4 vCPUs (AMD EPYC)."]}}